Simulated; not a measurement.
{"formula": "LiPaGeS4", "space_group": "Imma", "property": "spin–orbit splittings at the band edges", "method": {"name": "r²SCAN with spin–orbit coupling", "program": "dft", "known_error": "In our tests on 11 semiconductors with no atom heavier than tellurium, r²SCAN's split-off energies were typically 5% under the measured ones (in Carrier and Wei, arXiv:cond-mat/0403409), while its gaps are usually too narrow, and its spin splittings have had only one test against measurement (Sakano et al., arXiv:1205.3005)."}, "notes": ["The bands, and so the gap, were made self-consistent with spin–orbit coupling, with no atom moved.", "The crystal has an inversion, which with time reversal keeps every level twofold, so no band's spins are split.", "Coordinates of k are in the reciprocal axes of the conventional cell.", "The remaining notes are on the crystal's structure and ground state.", "Few compounds of Pa have been made, so a missing competing phase is likelier than usual.", "With spin–orbit coupling a gap in r²SCAN is usually too narrow, so it needn't be nearer the real one than the gap without."], "values": {"r²SCAN_gap_without_the_coupling_eV": 0.98, "r²SCAN_gap_with_the_coupling_eV": 0.81, "valence_top_at": "near k = (0.46, 0, 0.54)", "conduction_bottom_at": "Γ", "valence_spin_splitting_meV": 0, "valence_spin_splitting_coefficient_α_eV_Å": 0, "conduction_spin_splitting_meV": 0, "conduction_spin_splitting_coefficient_α_eV_Å": 0}, "structure": {"cell": {"a": 7.588, "b": 8.092, "c": 11.046}, "sites": [["Li", "4e", 0, 0.25, 0.6427], ["Pa", "4a", 0, 0, 0], ["Ge", "4c", 0.25, 0.25, 0.25], ["S", "8h", 0, 0.0152, 0.2332], ["S", "8i", 0.2343, 0.25, 0.0061]], "relaxed_in": "r²SCAN", "starting_structure": "a calculated one from the Alexandria database"}, "ground_state": {"method": "r²SCAN", "program": "dft", "energy_above_hull_meV_per_atom": 52, "magnetic_order": "none"}, "notes_on_the_results": {"notes": ["Without the coupling, neither edge is a threefold level that lies clear of the other bands, so no split-off energy is given.", "The remaining notes are on the crystal's structure and ground state.", "At its size, the gap in r²SCAN is typically 20 to 40% too narrow, by our tests, and can be under half the real one."]}, "run_times": {"this_property": ["r²SCAN+SOC single point with band energies (14 atoms, 3×3×3 k-mesh, with a search for the band edges over many further k-points): 9 s on 16 vCPUs (Intel Xeon)."]}}